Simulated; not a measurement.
{"formula": "ZnAlCrS4", "space_group": "Imma", "property": "lattice thermal conductivity", "of": {"temperature_K": 300}, "method": {"name": "the phonons' Boltzmann equation with three-phonon, four-phonon and isotope scattering but none by spins, and wave-like tunnelling between branches, on forces from r²SCAN", "program": "The DFT code, phono3py 4.13 and FourPhonon 1.3, with our own scripts for the force constants", "known_error": "In our test of r²SCAN near 300 K on 44 crystals that are bonded in three dimensions, it lay typically 13% above single crystals' measured values and 50% above polycrystals', and one in ten was off by a factor of 2. None of those was a metal or a magnet, or held hydrogen."}, "notes": ["The conductivity is a mean over directions, for the perfect lattice as it is at 0 K, whether or not that survives to this temperature.", "The force constants were fitted to the forces in 50 randomly displaced supercells, with Born charges found by perturbation theory with PBEsol+U, on the crystal as relaxed in that, with a U of 2.8 eV on Cr.", "The forces are those of the antiferromagnetic state that was calculated, at 0 K. Heat that the spins carry is left out, and so is their scattering of phonons. That scattering would lower the lattice's part, above all where the spins are disordered. In our test at 300 K, MnF₂, MnO and MnTe, and NiO and Fe₂O₃ with a U, came out at 0.7 to 1.4 times their measured conductivities, but Cr₂O₃ at 3.4 times.", "The strongest bonds set the cubic forces' share, which says little of a loosely held atom.", "The carriers' medians are weighted by the heat that each mode carries, and that of the free path needn't be the product of the other two. These medians follow whichever modes still carry the heat, so more scattering can raise them.", "Branches are counted from the lowest at each wavevector.", "The phonons' mesh has 490 wavevectors, and a listed mode's share of the heat is that of all its equivalent wavevectors together. The modes nearest Γ also stand for the longer waves that the mesh misses, so their shares, and those of the lowest frequencies, depend on the mesh.", "Tunnelling between branches is in the conductivity, and is left out of the shares of the heat and of the medians.", "The crystal is taken as perfectly ordered, and any mixing of its elements on one kind of site, as in a solid solution, would usually lower the conductivity, and greatly if their masses differ widely.", "An element's sites are numbered in the order in which the structure lists them.", "The heat capacity and the diffusivity too are the vibrations' alone.", "Wavevectors q are in the reciprocal axes of the conventional cell.", "The remaining notes are on the crystal's structure and ground state.", "r²SCAN can choose the wrong magnetic order, or give one to a crystal that really has none."], "caution": "The crystal's structure or ground state is in some doubt; see the notes after the results.", "structure": {"cell": {"a": 7.068, "b": 7.078, "c": 10.013}, "sites": [["Zn", "4e", 0, 0.25, 0.6262], ["Al", "4c", 0.25, 0.25, 0.25], ["Cr", "4a", 0, 0, 0], ["S", "8h", 0, 0.0191, 0.2406], ["S", "8i", 0.2317, 0.25, 0.0099]], "relaxed_in": "r²SCAN", "starting_structure": "a calculated one from the Materials Project"}, "values": {"conductivity_W_per_m_K": 16, "conductivity_by_axis_W_per_m_K": {"a": 15, "b": 17, "c": 16}, "isotopically_pure_conductivity_W_per_m_K": 16, "conductivity_in_100_nm_grains_W_per_m_K": 6.7, "conductivity_by_axis_within_one_100_nm_grain_W_per_m_K": {"a": 6.7, "b": 7.1, "c": 6.3}, "frequency_below_which_heat_is_carried_in_100_nm_grains_cm-1": {"50%": 88, "90%": 203}, "percent_of_heat_by_the_lowest_three_branches_in_100_nm_grains": 67, "lattice_thermal_diffusivity_mm2_per_s": 8.0, "isochoric_heat_capacity_MJ_per_m3_K": 2.02, "heat_carriers": {"median_free_path_nm": 170, "median_speed_km_per_s": 3.6, "median_lifetime_ps": 42, "percent_of_heat_capacity_that_carries_half_the_heat": 0.5}, "frequency_below_which_heat_is_carried_cm-1": {"50%": 59, "90%": 158}, "percent_of_heat_by_frequency_cm-1": {"0 to 40": 29, "40 to 60": 22, "60 to 80": 19, "80 to 100": 11, "100 to 120": 5, "120 to 140": 1, "140 to 160": 3, "160 to 180": 3, "180 to 200": 2, "over 200": 4}, "percent_of_heat_by_branch": {"1": 24, "2": 38, "3": 23, "4": 1, "5": 0, "6": 0, "7 to 42": 13}, "modes_that_carry_the_most_heat": [{"branch": 2, "at": "q = (0, 1/7, 0)", "equivalent_wavevectors": 2, "frequency_cm-1": 28, "speed_km_per_s": 4.1, "lifetime_ps": 310, "percent_of_heat": 4.1}, {"branch": 1, "at": "q = (0, 0, 1/5)", "equivalent_wavevectors": 2, "frequency_cm-1": 27, "speed_km_per_s": 4.0, "lifetime_ps": 300, "percent_of_heat": 3.8}, {"branch": 2, "at": "q = (1/7, 0, 0)", "equivalent_wavevectors": 2, "frequency_cm-1": 28, "speed_km_per_s": 4.1, "lifetime_ps": 260, "percent_of_heat": 3.5}, {"branch": 3, "at": "q = (0, 1/7, 0)", "equivalent_wavevectors": 2, "frequency_cm-1": 46, "speed_km_per_s": 6.6, "lifetime_ps": 100, "percent_of_heat": 3.5}, {"branch": 2, "at": "q = (0, 0, 1/5)", "equivalent_wavevectors": 2, "frequency_cm-1": 28, "speed_km_per_s": 4.1, "lifetime_ps": 250, "percent_of_heat": 3.3}, {"branch": 2, "at": "q = (1/7, 1/7, 1/5)", "equivalent_wavevectors": 8, "frequency_cm-1": 47, "speed_km_per_s": 3.9, "lifetime_ps": 84, "percent_of_heat": 3.1}, {"branch": 2, "at": "q = (1/7, 1/7, 0)", "equivalent_wavevectors": 4, "frequency_cm-1": 39, "speed_km_per_s": 3.9, "lifetime_ps": 140, "percent_of_heat": 2.9}, {"branch": 3, "at": "q = (0, 1/7, 1/5)", "equivalent_wavevectors": 4, "frequency_cm-1": 65, "speed_km_per_s": 6.6, "lifetime_ps": 44, "percent_of_heat": 2.6}], "heat_capacity_weighted_anharmonic_linewidth_percent_of_frequency": 0.89, "cubic_forces_at_classical_thermal_displacements_percent_of_harmonic": 17, "four_phonon_percent_of_heat_carrying_phonons_scattering": 5, "tunnelling_percent_of_conductivity": 2}, "ground_state": {"method": "r²SCAN", "program": "dft", "energy_above_hull_meV_per_atom": 0, "magnetic_order": "antiferromagnetic"}, "notes_on_the_results": {"notes": ["The conductivity would be 5% higher without four-phonon scattering, and unchanged in the relaxation-time approximation.", "Our own correction for the longest sound waves, which phono3py's mesh samples poorly, gives 18% of the conductivity.", "The grains' walls are taken to scatter every phonon. The conductivity in grains includes 0.26 W/(m K) of tunnelling, which was calculated again with the walls' scattering added to the modes' widths. The values by axis within one grain include tunnelling.", "By the fitted force constants, the lowest optical mode at Γ is 123 cm⁻¹, moving the atoms mostly along b, with 49% of its kinetic energy on Zn, 25% on S (17% on S2) and 25% on Cr; and the lowest mode of the waves that double the cell, at q = (1/2, 0, 1/2), is 77 cm⁻¹, moving the atoms mostly along b, with 44% of its kinetic energy on S (26% on S2 and 18% on S1), 25% on Cr and 23% on Zn. A mode can be low because its atoms are heavy, so these shares needn't show which atom is held most loosely.", "A separate calculation of its harmonic spectrum, by frozen waves, found no imaginary mode at its own wavevectors.", "The remaining notes are on the crystal's structure and ground state.", "Without a U, the gap in r²SCAN of a compound with moments on an open d shell can be several times too narrow."]}, "run_times": {"this_property": ["Drawing of randomly displaced supercells: 3 s on 4 vCPUs (AMD EPYC).", "r²SCAN single point, 54 runs (spin-polarised): from 25 s (84 atoms, 4 k-points) to 3.0 min (140 atoms, 12 k-points) on 16 vCPUs (AMD EPYC), summing to 49 min.", "PBEsol+U single point (28 atoms, 24 k-points, spin-polarised): 19 s on 4 vCPUs (AMD EPYC).", "PBEsol+U single point (28 atoms, 90 k-points, spin-polarised): 13 s on 16 vCPUs (AMD EPYC).", "PBEsol+U relaxation (28 atoms, 24 k-points, spin-polarised, 5 steps): 13 s on 16 vCPUs (AMD EPYC).", "PBEsol+U single point with band energies, 3 runs (28 atoms, 90 k-points, spin-polarised): from 19 s (bands at 18 k-points) to 34 s (bands at 58 k-points) on 16 vCPUs (AMD EPYC), summing to 72 s.", "PBEsol+U DFPT permittivity and Born charges with their ground state (28 atoms, 36 k-points, further k-points of its own for the field's response, spin-polarised): 98 s on 16 vCPUs (AMD EPYC).", "phono3py and FourPhonon, phonon Boltzmann transport with three-phonon scattering and randomly sampled four-phonon processes, after a fit of force constants to given forces (14 atoms, 490 three-phonon q-points): 4.1 min on 16 vCPUs (Intel Xeon).", "Together these used 15 vCPU-hours."]}}